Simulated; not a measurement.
{"formula": "Sc4CoPdCu2", "space_group": "R-3m", "property": "magnetic ordering temperature, exchange couplings and magnons", "method": {"name": "r²SCAN linear response, with a classical Monte Carlo", "program": "The DFT code and UppASD 6.0.2"}, "notes": ["The spins are turned slightly, with all the electrons free to relax, and the energy is mapped on E = −Σ J e·e over pairs of unit vectors, so a positive J favours parallel spins.", "The Curie–Weiss temperature is much rougher than an ordering temperature, and can have the wrong sign where couplings compete.", "A coupling's neighbours are the number of such pairs that an atom of its first site has, on average.", "An element's sites are numbered as they come in the structure.", "The remaining notes are on the crystal's structure and ground state.", "r²SCAN puts the magnetic metals Cr, Fe and Co too low in energy beside many of their compounds, so one that has been made can seem unstable, most of all where that element is among its competing phases.", "r²SCAN can give a metal moments that are too large, or that the real one lacks, and can choose the wrong order."], "caution": "Some of these results are doubtful; see the notes after them.", "values": {"neel_temperature_K": 167, "mean_field_temperature_K": 206, "curie_weiss_temperature_K": 81, "model_keeps_the_order": true, "magnon_bandwidth_meV": 115, "mean_spins_by_hirshfeld_partitioning_μB": {"Co": 1.27}, "chief_couplings": [{"pair": "Co–Co", "distance_Å": 4.57, "neighbours": 6, "spins": "parallel", "J_meV": 6.66}, {"pair": "Co–Co", "distance_Å": 7.92, "neighbours": 6, "spins": "opposed", "J_meV": -0.19}, {"pair": "Co–Co", "distance_Å": 7.92, "neighbours": 6, "spins": "parallel", "J_meV": 0.05}, {"pair": "Co–Co", "distance_Å": 9.14, "neighbours": 6, "spins": "parallel", "J_meV": -0.46}, {"pair": "Co–Co", "distance_Å": 9.14, "neighbours": 6, "spins": "opposed", "J_meV": -0.2}, {"pair": "Co–Co", "distance_Å": 10.22, "neighbours": 12, "spins": "opposed", "J_meV": -0.56}, {"pair": "Co–Co", "distance_Å": 12.93, "neighbours": 6, "spins": "opposed", "J_meV": -1.01}]}, "structure": {"cell": {"a": 4.57, "c": 22.407}, "sites": [["Sc", "6c", 0, 0, 0.122], ["Sc", "6c", 0, 0, 0.3724], ["Co", "3a", 0, 0, 0], ["Pd", "3b", 0, 0, 0.5], ["Cu", "6c", 0, 0, 0.2521]], "relaxed_in": "r²SCAN", "starting_structure": "a calculated one from the Alexandria database"}, "ground_state": {"method": "r²SCAN", "program": "dft", "energy_above_hull_meV_per_atom": 27, "magnetic_order": "antiferromagnetic"}, "notes_on_the_results": {"notes": ["In this calculation it is a metal. The moments on Sc1 (0.12 μB) and Sc2 (0.25 μB) count as induced, and not as spins. Induced moments are by Hirshfeld's partitioning. The spins of Co are given the atoms' own moments, by Hirshfeld's partitioning, since the DFT code's figure for the moment that turns with each is much smaller, or of the other sign. The magnons depend on that choice, and are rough.", "All of one atom's couplings add up to: Co +53.2 meV. In such a sum each counts as positive where it favours this order. The model fades them out between 12 and 24 Å, and each sum is of the faded ones, though the chief couplings are given whole. In the model, parallel spins lie 16 meV per spin above this order, with the structure held.", "In the model this order is stable against every small turn, so no spiral, canting or other order lies lower.", "The magnons are from linear spin-wave theory without anisotropy, and long waves travel at 28 km/s. But the long waves depend too much on distant couplings for that to be given as a value. The higher magnons would be broadened by the electrons' spin flips.", "The response is on a k-mesh of 432 points, with a smearing of 0.1 eV.", "A metal's distant couplings converge slowly. In our test on 142 metals of up to 16 atoms, by the force theorem, a k-mesh 1.5 times as fine, with the couplings faded out by 36 Å, changed the mean-field temperature by a median 1%. It changed those stiffnesses and magnon speeds that we would give as values by a median 3%, and one in ten by over 14%, and it reversed the order's stability against small turns in 9 of the metals."]}, "run_times": {"this_property": ["r²SCAN single point (16 atoms, 100 k-points, spin-polarised, light settings): 24 s on 4 vCPUs (AMD EPYC).", "r²SCAN single point with exchange couplings (16 atoms, 432 k-points, spin-polarised): 8.0 min on 16 vCPUs (Intel Xeon).", "UppASD, classical Heisenberg Monte Carlo temperature scan with the model's ground state and spin waves (2 spins and 428 couplings per cell, supercells of some thousands of spins): 6.1 min on 2 vCPUs (Intel Xeon).", "Together these used 2.4 vCPU-hours."]}}